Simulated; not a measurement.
{"formula": "SrZnPdF6", "space_group": "P312", "property": "band gap", "method": {"name": "HSE06, without phonons or spin–orbit coupling", "program": "dft", "known_error": "In our one test on a magnet of a 4d or 5d metal HSE06's gap was about 2 eV wider than the measured one, and in 44 magnetic insulators of 3d metals it missed by 0.7 eV on average."}, "notes": ["The least direct gap is taken within one spin.", "HSE06's band edges were sought on its k-mesh, at points where the ground state's bands lie at or near their edges, and where its own levels pointed to a narrower gap. So a place that symmetry doesn't fix is usually taken from those bands, and is only rough.", "Excitations within a partly filled d shell can absorb light far below this gap.", "Coordinates of k are in the reciprocal axes of the conventional cell.", "The remaining notes are on the crystal's structure and ground state.", "r²SCAN can choose the wrong magnetic order, or give one to a crystal that really has none."], "caution": "The crystal's structure or ground state is in some doubt; see the notes after the results.", "structure": {"cell": {"a": 5.49, "c": 5.186}, "sites": [["Sr", "1a", 0, 0, 0], ["Zn", "1d", "1/3", "2/3", 0.5], ["Pd", "1f", "2/3", "1/3", 0.5], ["F", "6l", 0.0196, 0.3649, 0.7186]], "relaxed_in": "r²SCAN", "starting_structure": "a calculated one from the Alexandria database"}, "values": {"band_gap_eV": 4.16, "gap_type": "between opposite spins", "valence_top_at": "near k = (0.34, 0.32, 0.15)", "conduction_bottom_at": "L", "least_direct_gap_eV": 4.66, "least_direct_gap_at": "L"}, "ground_state": {"method": "r²SCAN", "program": "dft", "energy_above_hull_meV_per_atom": 42, "band_gap_eV": 2.37, "magnetic_order": "ferromagnetic", "kind_of_order_is_decided_in_this_method": false}, "notes_on_the_results": {"notes": ["The valence top is in the majority spin, and the conduction bottom in the other.", "The remaining notes are on the crystal's structure and ground state.", "The magnetic order is undecided, since the lowest states are too close to rank with confidence.", "The gap depends on the order: in r²SCAN and on the same k-points, another state, with opposed spins and no net moment, has a gap that is 0.07 eV wider."]}, "run_times": {"this_property": ["HSE06 single point with band energies (9 atoms, 4×4×4 k-mesh, bands at 4 k-points, spin-polarised): 37 s on 16 vCPUs (AMD EPYC)."]}}